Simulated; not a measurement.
{"formula": "K3Ba2CeO6", "space_group": "C2/m", "property": "magnetic ground state among collinear orders", "method": {"name": "r²SCAN", "program": "dft", "known_error": "On oxides and halides that come out as metals without a U in our tests, it told rightly whether a magnet has a net moment or is an antiferromagnet in 25 of 44, and gave moments to 32 of 38 that have no magnetic order. Its competing phases and elements may have used any of our builds. Put on one zero, their energies agreed within 0.13 meV per atom in nine of ten, but about one magnetic run in fifty ended in another state."}, "notes": ["The moments are spins alone, and a site's is that within a sphere whose radius is about 0.4 of its atom's shortest bond.", "A label such as O1 counts that element's sites, in the structure's order.", "r²SCAN leaves the 4f electron of trivalent Ce at the Fermi level, which can make an insulator a metal. A partly filled 4f shell has several states in r²SCAN, and a calculation can end in one that is up to 0.1 eV per atom above the lowest.", "Without a U, r²SCAN can turn an insulating oxide or halide with moments into a metal.", "r²SCAN can give a metal moments that are too large, or that the real one lacks, and can choose the wrong order."], "caution": "Some of these results are doubtful; see the notes after them.", "values": {"magnetic_order": "ferromagnetic", "kind_of_order_is_decided_in_this_method": false, "net_moment_μB_per_formula_unit": 1.0, "magnetisation_T": 0.05, "site_moments_μB": {"O1": 0.15, "O2": 0.17}, "spin_polarisation_at_fermi_level_percent": -100, "whole_band_gap_of_the_insulating_spin_eV": 2.94, "list_of_orders": [{"order": "parallel spins", "energy_meV_per_magnetic_atom": 0}, {"order": "spins opposed in all of the O1–O1 pairs at 4.08 Å (0.2 μB on only 2/3 of the O)", "energy_meV_per_magnetic_atom": 0.7}, {"order": "no moments", "energy_meV_per_magnetic_atom": 10.8}]}, "structure": {"cell": {"a": 6.616, "b": 11.39, "c": 6.615, "beta": 110.06}, "sites": [["K", "2a", 0, 0, 0], ["K", "4g", 0, 0.3403, 0], ["Ba", "4h", 0, 0.1665, 0.5], ["Ce", "2d", 0, 0.5, 0.5], ["O", "4i", 0.2752, 0, 0.6984], ["O", "8j", 0.2098, 0.357, 0.7039]], "relaxed_in": "r²SCAN", "starting_structure": "a calculated one from the Alexandria database"}, "ground_state": {"method": "r²SCAN", "program": "dft", "energy_above_hull_meV_per_atom": 55}, "notes_on_the_results": {"notes": ["By their coarse meshes of k-points, the list's energies can be several meV off.", "The polarisation is averaged over about 0.1 eV, and is negative since it favours the minority spin.", "The magnetic order is undecided, since the lowest states are too close to rank with confidence. One of them has opposed spins and no net moment, and the values are for another.", "No state is clearly lower than this one, of those found from 18 collinear starts. The list's distances and energies, per O, are from rougher runs with fewer k-points, on the structure relaxed from parallel spins. With the full k-points, and relaxed only where that promised a gain, the best other state lies 0.7 meV per O higher. One rougher run, whose opposed spins are slight within the atomic spheres, ended 3.8 meV per O above parallel spins, and isn't counted among the other states.", "The ground state's Fermi level lies about 0.1 eV below a gap of about 2.6 eV, with 1 hole between them for every 12 atoms. It is a half-metal, with its gap in the majority spin."]}}